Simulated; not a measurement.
{"formula": "AgNiAuF6", "space_group": "P-31c", "property": "orbital make-up of the electronic states", "method": {"name": "r²SCAN+U (U = 2.4 eV on Ni), with Löwdin's projections of the states", "program": "our DFT code", "known_error": "In our tests on eleven compounds of Cr to Ni, VASP's U, which acts on other orbitals than our DFT code's, gave the d states 1 to 9 points more of the valence edge, in one made the lowest empty state another band's, and moved the d states' centre up by up to 0.4 eV and the anion's p down by up to 0.6 in the five where those were compared, while another choice of orbitals often changes a share by 10 to 60% of itself."}, "notes": ["Our DFT code projects the states on free atoms' orbitals, made orthogonal by Löwdin's method, and our own script averages over energy, so counts and shares are approximate.", "A shell's centre is the mean energy of the middle 80% of its filled states, over all its element's atoms, and its marks are the means around their 10% and 90% points. Its count includes its share of the bonds, so a formally empty shell has one too.", "What a shell has below the lowest energy that is counted, as in the 2s bands of N, O and F, is left out, so its count can be short.", "Energies are from the valence-band top, and states are counted down to −12 eV. A shell may have gaps between its marks, so its centre is a mean and needn't be a level. Weight in a distant band can pull a mark far out, and the centre too.", "The U lowers the filled states of the shell that it acts on and raises the empty ones, so these figures depend on its size.", "The shares of the highest filled and the lowest empty state are means over any states that are degenerate with them. Those within 0.3 eV can differ, since a flatter band nearby can outweigh that state.", "The rest of the states lies in shells that aren't named, such as most elements' outer s, or in no orbital, as between the atoms. Most metals' empty p shells aren't projected on, so their neighbours' counts and shares take in part of that weight.", "These states are calculated without spin–orbit coupling, which would split Au 5d.", "The remaining notes are on the crystal's structure and ground state.", "r²SCAN+U can choose the wrong magnetic order, or give one to a crystal that really has none."], "caution": "The crystal's structure or ground state is in some doubt; see the notes after the results.", "values": {"filled_shells": {"Ag 4d": {"electrons_per_atom": 9.8, "centre_eV": -0.93, "lower_mark_eV": -2.7, "upper_mark_eV": -0.1}, "Ni 3d": {"electrons_per_atom": 8.1, "centre_eV": -2.78, "lower_mark_eV": -5.9, "upper_mark_eV": -1.5}, "Au 5d": {"electrons_per_atom": 8.8, "centre_eV": -3.77, "lower_mark_eV": -6.5, "upper_mark_eV": -1.2}, "F 2p": {"electrons_per_atom": 5.6, "centre_eV": -4.22, "lower_mark_eV": -6.2, "upper_mark_eV": -1.8}}, "shares_within_0.3_eV_of_the_valence_band_top_percent": {"Ag 4d": 68, "F 2p": 22, "Au 5d": 7, "Ni 3d": 2, "the rest": 2}, "shares_within_0.3_eV_of_the_conduction_band_bottom_percent": {"Au 5d": 50, "F 2p": 39, "Ag 4d": 8, "Ni 3d": 1, "the rest": 3}, "shares_of_the_highest_filled_state_percent": {"Ag 4d": 65, "F 2p": 26, "Au 5d": 7, "Ni 3d": 1, "the rest": 1}, "shares_of_the_lowest_empty_state_percent": {"Au 5d": 56, "F 2p": 37, "Ni 3d": 2, "the rest": 4}}, "structure": {"cell": {"a": 5.483, "c": 9.838}, "sites": [["Ag", "2b", 0, 0, 0], ["Ni", "2c", "1/3", "2/3", 0.25], ["Au", "2d", "2/3", "1/3", 0.25], ["F", "12i", 0.0188, 0.3633, 0.1394]], "relaxed_in": "r²SCAN+U (U = 2.4 eV on Ni)", "starting_structure": "a calculated one from the Alexandria database"}, "ground_state": {"method": "r²SCAN+U", "program": "our DFT code", "energy_above_hull_meV_per_atom": 162, "magnetic_order": "antiferromagnetic"}, "notes_on_the_results": {"notes": ["The remaining notes are on the crystal's structure and ground state.", "The crystal has moments on Au, which has no U, and in our tests on such compounds the gap in r²SCAN+U was typically a third of HSE06's."]}, "run_times": {"this_property": ["Our DFT code, r²SCAN+U single point with density of states (18 atoms, 108 k-points, 864-point k-mesh for the density of states, spin-polarised): 1.7 min on 16 vCPUs (Intel Xeon)."]}}